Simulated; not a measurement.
{"formula": "La3AlVS7", "space_group": "P6_3", "property": "lattice thermal conductivity", "of": {"temperature_K": 600}, "method": {"name": "the phonons' Boltzmann equation with three-phonon, four-phonon and isotope scattering but none by spins, and wave-like tunnelling between branches, on forces from r²SCAN", "program": "The DFT code, phono3py 4.13 and FourPhonon 1.3, with our own scripts for the force constants", "known_error": "In our test of r²SCAN near 300 K on 44 crystals that are bonded in three dimensions, it lay typically 13% above single crystals' measured values and 50% above polycrystals', and one in ten was off by a factor of 2. None of those was a metal or a magnet, or held hydrogen."}, "notes": ["The crystal is taken as perfectly ordered, and any mixing of its elements on one kind of site, as in a solid solution, would usually lower the conductivity, and greatly if their masses differ widely.", "The conductivity is a mean over directions, for the perfect lattice as it is at 0 K, whether or not that survives to this temperature.", "The force constants were fitted to the forces in 58 randomly displaced supercells, with Born charges found by perturbation theory with PBEsol+U, on the crystal as relaxed in that, with a U of 2.4 eV on V.", "The forces are those of the antiferromagnetic state that was calculated, at 0 K. Heat that the spins carry is left out, and so is their scattering of phonons. That scattering would lower the lattice's part, above all where the spins are disordered. In our test at 300 K, MnF₂, MnO and MnTe, and NiO and Fe₂O₃ with a U, came out at 0.7 to 1.4 times their measured conductivities, but Cr₂O₃ at 3.4 times.", "The strongest bonds set the cubic forces' share, which says little of a loosely held atom.", "The carriers' medians are weighted by the heat that each mode carries, and that of the free path needn't be the product of the other two. These medians follow whichever modes still carry the heat, so more scattering can raise them.", "Branches are counted from the lowest at each wavevector.", "The phonons' mesh has 225 wavevectors, and a listed mode's share of the heat is that of all its equivalent wavevectors together. The modes nearest Γ also stand for the longer waves that the mesh misses, so their shares, and those of the lowest frequencies, depend on the mesh.", "Tunnelling between branches is in the conductivity, and is left out of the shares of the heat and of the medians.", "The grains' walls are taken to scatter every phonon. The values by axis within one grain have the bulk crystal's tunnelling.", "An element's sites are numbered in the order in which the structure lists them.", "The heat capacity and the diffusivity too are the vibrations' alone.", "Wavevectors q are in the reciprocal axes of the conventional cell.", "The remaining notes are on the crystal's structure and ground state.", "r²SCAN can choose the wrong magnetic order, or give one to a crystal that really has none."], "caution": "The crystal's structure or ground state is in some doubt; see the notes after the results.", "structure": {"cell": {"a": 10.173, "c": 6.148}, "sites": [["La", "6c", 0.144, 0.3753, 0], ["Al", "2b", "1/3", "2/3", 0.4225], ["V", "2a", 0, 0, 0.3128], ["S", "2b", "1/3", "2/3", 0.7837], ["S", "6c", 0.0894, 0.2274, 0.5653], ["S", "6c", 0.1008, 0.5798, 0.2787]], "relaxed_in": "r²SCAN", "starting_structure": "a calculated one from the Materials Project"}, "values": {"conductivity_W_per_m_K": 1.2, "conductivity_by_axis_W_per_m_K": {"a": 1.0, "b": 1.0, "c": 1.6}, "isotopically_pure_conductivity_W_per_m_K": 1.2, "conductivity_in_100_nm_grains_W_per_m_K": 0.99, "conductivity_by_axis_within_one_100_nm_grain_W_per_m_K": {"a": 0.81, "b": 0.81, "c": 1.3}, "frequency_below_which_heat_is_carried_in_100_nm_grains_cm-1": {"50%": 46, "90%": 138}, "percent_of_heat_by_the_lowest_three_branches_in_100_nm_grains": 64, "lattice_thermal_diffusivity_mm2_per_s": 0.69, "isochoric_heat_capacity_MJ_per_m3_K": 1.76, "heat_carriers": {"median_free_path_nm": 23, "median_speed_km_per_s": 2.4, "median_lifetime_ps": 6.7, "percent_of_heat_capacity_that_carries_half_the_heat": 0.47}, "frequency_below_which_heat_is_carried_cm-1": {"50%": 38, "90%": 121}, "percent_of_heat_by_frequency_cm-1": {"0 to 40": 54, "40 to 60": 19, "60 to 80": 9, "80 to 100": 4, "100 to 120": 4, "120 to 140": 3, "140 to 160": 2, "160 to 180": 2, "over 180": 3}, "percent_of_heat_by_branch": {"1": 26, "2": 23, "3": 23, "4": 3, "5": 2, "6": 2, "7 to 72": 21}, "modes_that_carry_the_most_heat": [{"branch": 3, "at": "q = (1/5, 0, 1/9)", "equivalent_wavevectors": 12, "frequency_cm-1": 47, "speed_km_per_s": 4.0, "lifetime_ps": 6.7, "percent_of_heat": 7.0}, {"branch": 3, "at": "q = (1/5, 0, 0)", "equivalent_wavevectors": 6, "frequency_cm-1": 36, "speed_km_per_s": 4.0, "lifetime_ps": 9.9, "percent_of_heat": 6.5}, {"branch": 1, "at": "q = (1/5, 0, 0)", "equivalent_wavevectors": 6, "frequency_cm-1": 22, "speed_km_per_s": 2.7, "lifetime_ps": 22, "percent_of_heat": 6.3}, {"branch": 3, "at": "q = (0, 0, 1/9)", "equivalent_wavevectors": 2, "frequency_cm-1": 26, "speed_km_per_s": 4.2, "lifetime_ps": 32, "percent_of_heat": 6.2}, {"branch": 2, "at": "q = (1/5, 0, 1/9)", "equivalent_wavevectors": 12, "frequency_cm-1": 28, "speed_km_per_s": 2.7, "lifetime_ps": 12, "percent_of_heat": 5.7}, {"branch": 1, "at": "q = (1/5, 0, 1/9)", "equivalent_wavevectors": 12, "frequency_cm-1": 22, "speed_km_per_s": 2.2, "lifetime_ps": 16, "percent_of_heat": 5.3}, {"branch": 2, "at": "q = (1/5, 0, 0)", "equivalent_wavevectors": 6, "frequency_cm-1": 23, "speed_km_per_s": 2.9, "lifetime_ps": 16, "percent_of_heat": 5.2}, {"branch": 1, "at": "q = (1/5, 0, 2/9)", "equivalent_wavevectors": 12, "frequency_cm-1": 33, "speed_km_per_s": 2.5, "lifetime_ps": 9.7, "percent_of_heat": 3.1}], "heat_capacity_weighted_anharmonic_linewidth_percent_of_frequency": 3.1, "cubic_forces_at_classical_thermal_displacements_percent_of_harmonic": 25, "four_phonon_percent_of_heat_carrying_phonons_scattering": 7, "tunnelling_percent_of_conductivity": 20}, "ground_state": {"method": "r²SCAN", "program": "dft", "energy_above_hull_meV_per_atom": 0, "magnetic_order": "antiferromagnetic"}, "notes_on_the_results": {"notes": ["The conductivity would be 7% higher without four-phonon scattering, and unchanged in the relaxation-time approximation.", "Our own correction for the longest sound waves, which phono3py's mesh samples poorly, gives 15% of the conductivity.", "Tunnelling isn't calculated again for the mean values without four-phonon scattering, with one isotope of each element and in grains, but is held at 0.24 W/(m K).", "By the fitted force constants, the lowest optical mode at Γ is 52 cm⁻¹, moving the atoms mostly perpendicular to c, with 84% of its kinetic energy on La and 15% on S; and the lowest mode of the waves that double the cell, at M, is 43 cm⁻¹, moving the atoms mostly perpendicular to c, with 78% of its kinetic energy on La and 19% on S (11% on S3).", "A separate calculation of its harmonic spectrum, by frozen waves, found no imaginary mode at its own wavevectors.", "The remaining notes are on the crystal's structure and ground state.", "Without a U, the gap in r²SCAN of a compound with moments on an open d shell can be several times too narrow."]}, "run_times": {"this_property": ["Drawing of randomly displaced supercells: 2 s on 4 vCPUs (AMD EPYC).", "r²SCAN single point, 62 runs (spin-polarised): from 24 s (72 atoms, 3 k-points) to 4.2 min (120 atoms, 12 k-points) on 16 vCPUs, summing to 62 min.", "PBEsol+U single point (24 atoms, 36 k-points, spin-polarised): 31 s on 4 vCPUs (AMD EPYC).", "PBEsol+U single point (24 atoms, 112 k-points, spin-polarised): 25 s on 16 vCPUs (AMD EPYC).", "PBEsol+U relaxation (24 atoms, 36 k-points, spin-polarised, 7 steps): 38 s on 16 vCPUs (AMD EPYC).", "PBEsol+U single point with band energies, 3 runs (24 atoms, 112 k-points, spin-polarised): from 50 s (bands at 34 k-points) to 2.0 min (bands at 105 k-points) on 16 vCPUs (AMD EPYC), summing to 4.2 min.", "PBEsol+U DFPT permittivity and Born charges with their ground state (24 atoms, 45 k-points, 96-point k-mesh for the field's response in a reduced basis, spin-polarised): 8.2 min on 16 vCPUs (AMD EPYC).", "phono3py and FourPhonon, phonon Boltzmann transport with three-phonon scattering and randomly sampled four-phonon processes, after a fit of force constants to given forces (24 atoms, 225 three-phonon q-points): 2.6 min on 16 vCPUs (Intel Xeon).", "Together these used 21 vCPU-hours."]}}